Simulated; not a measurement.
{"formula": "C15H12N10O2", "space_group": "P-1", "property": "electric field gradients and quadrupole couplings", "method": {"name": "r²SCAN+rVV10", "program": "dft", "known_error": "In our tests on 74 crystals, 83 quadrupole couplings of various elements lay typically 10% from the measured ones, and within 25% four times in five, though small ones can be far off."}, "notes": ["The gradients are for atoms at rest. Vzz is the tensor's principal value of largest size. A coupling is the size of eQVzz/h, for the isotope's tabulated quadrupole moment Q (Stone, IAEA, INDC(NDS)-0833, 2021). A site's number counts its element's sites in the structure's order.", "Our tests had no ²H, and no ¹⁴N in a molecule. Where water or a CH₃, NH₃ or NH₄ group turns, a measured coupling is an average, and can be far smaller.", "The remaining notes are on the crystal's structure and ground state.", "In a crystal of molecules, the gap in r²SCAN+rVV10 was typically 35 to 45% narrower than by G₀W₀ in our tests."], "caution": "Some of these results are doubtful; see the notes after them.", "values": {"sites": {"C1": {"Vzz_1e21_V_per_m2": 3.39, "asymmetry": 0.58}, "C2": {"Vzz_1e21_V_per_m2": 3.46, "asymmetry": 0.61}, "C3": {"Vzz_1e21_V_per_m2": 3.28, "asymmetry": 0.56}, "C4": {"Vzz_1e21_V_per_m2": 2.16, "asymmetry": 0.59}, "C5": {"Vzz_1e21_V_per_m2": 3.19, "asymmetry": 0.54}, "C6": {"Vzz_1e21_V_per_m2": 1.93, "asymmetry": 0.74}, "C7": {"Vzz_1e21_V_per_m2": -2.26, "asymmetry": 0.27}, "C8": {"Vzz_1e21_V_per_m2": -2.26, "asymmetry": 0.32}, "C9": {"Vzz_1e21_V_per_m2": 3.41, "asymmetry": 0.52}, "C10": {"Vzz_1e21_V_per_m2": 1.96, "asymmetry": 0.69}, "C11": {"Vzz_1e21_V_per_m2": 3.07, "asymmetry": 0.46}, "C12": {"Vzz_1e21_V_per_m2": 3.11, "asymmetry": 0.62}, "C13": {"Vzz_1e21_V_per_m2": 3.48, "asymmetry": 0.66}, "C14": {"Vzz_1e21_V_per_m2": 3.06, "asymmetry": 0.6}, "C15": {"Vzz_1e21_V_per_m2": 3.39, "asymmetry": 0.62}, "H1": {"Vzz_1e21_V_per_m2": 2.71, "asymmetry": 0.06, "isotope": "2H", "quadrupole_coupling_size_MHz": 0.187, "highest_NQR_line_MHz": 0.144}, "H2": {"Vzz_1e21_V_per_m2": 2.75, "asymmetry": 0.09, "isotope": "2H", "quadrupole_coupling_size_MHz": 0.19, "highest_NQR_line_MHz": 0.147}, "H3": {"Vzz_1e21_V_per_m2": 3.69, "asymmetry": 0.12, "isotope": "2H", "quadrupole_coupling_size_MHz": 0.255, "highest_NQR_line_MHz": 0.199}, "H4": {"Vzz_1e21_V_per_m2": 2.79, "asymmetry": 0.06, "isotope": "2H", "quadrupole_coupling_size_MHz": 0.193, "highest_NQR_line_MHz": 0.148}, "H5": {"Vzz_1e21_V_per_m2": 2.79, "asymmetry": 0.06, "isotope": "2H", "quadrupole_coupling_size_MHz": 0.193, "highest_NQR_line_MHz": 0.148}, "H6": {"Vzz_1e21_V_per_m2": 2.77, "asymmetry": 0.06, "isotope": "2H", "quadrupole_coupling_size_MHz": 0.191, "highest_NQR_line_MHz": 0.147}, "H7": {"Vzz_1e21_V_per_m2": 3.18, "asymmetry": 0.13, "isotope": "2H", "quadrupole_coupling_size_MHz": 0.22, "highest_NQR_line_MHz": 0.172}, "H8": {"Vzz_1e21_V_per_m2": 2.83, "asymmetry": 0.06, "isotope": "2H", "quadrupole_coupling_size_MHz": 0.195, "highest_NQR_line_MHz": 0.149}, "H9": {"Vzz_1e21_V_per_m2": 2.7, "asymmetry": 0.04, "isotope": "2H", "quadrupole_coupling_size_MHz": 0.187, "highest_NQR_line_MHz": 0.142}, "H10": {"Vzz_1e21_V_per_m2": 2.74, "asymmetry": 0.09, "isotope": "2H", "quadrupole_coupling_size_MHz": 0.189, "highest_NQR_line_MHz": 0.146}, "H11": {"Vzz_1e21_V_per_m2": 2.43, "asymmetry": 0.25, "isotope": "2H", "quadrupole_coupling_size_MHz": 0.168, "highest_NQR_line_MHz": 0.137}, "H12": {"Vzz_1e21_V_per_m2": 2.8, "asymmetry": 0.06, "isotope": "2H", "quadrupole_coupling_size_MHz": 0.193, "highest_NQR_line_MHz": 0.148}, "O1": {"Vzz_1e21_V_per_m2": -14.3, "asymmetry": 0.33, "isotope": "17O", "quadrupole_coupling_size_MHz": 8.83, "highest_NQR_line_MHz": 2.6}, "O2": {"Vzz_1e21_V_per_m2": -13.0, "asymmetry": 0.82, "isotope": "17O", "quadrupole_coupling_size_MHz": 8.05, "highest_NQR_line_MHz": 2.19}, "N1": {"Vzz_1e21_V_per_m2": -10.7, "asymmetry": 0.48, "Vzz_axis": "at 58° to its shortest bond (to C)", "isotope": "14N", "quadrupole_coupling_size_MHz": 5.3, "highest_NQR_line_MHz": 4.62}, "N2": {"Vzz_1e21_V_per_m2": -10.6, "asymmetry": 0.5, "Vzz_axis": "at 59° to its shortest bond (to C)", "isotope": "14N", "quadrupole_coupling_size_MHz": 5.23, "highest_NQR_line_MHz": 4.57}, "N3": {"Vzz_1e21_V_per_m2": -8.19, "asymmetry": 0.54, "Vzz_axis": "at 43° to its shortest bond (to C)", "isotope": "14N", "quadrupole_coupling_size_MHz": 4.05, "highest_NQR_line_MHz": 3.58}, "N4": {"Vzz_1e21_V_per_m2": -9.05, "asymmetry": 0.42, "Vzz_axis": "at 42° to its shortest bond (to C)", "isotope": "14N", "quadrupole_coupling_size_MHz": 4.47, "highest_NQR_line_MHz": 3.82}, "N5": {"Vzz_1e21_V_per_m2": -10.7, "asymmetry": 0.39, "Vzz_axis": "at 56° to its shortest bond (to C)", "isotope": "14N", "quadrupole_coupling_size_MHz": 5.27, "highest_NQR_line_MHz": 4.47}, "N6": {"Vzz_1e21_V_per_m2": -8.35, "asymmetry": 0.58, "Vzz_axis": "at 89° to its shortest bond (to N)", "isotope": "14N", "quadrupole_coupling_size_MHz": 4.13, "highest_NQR_line_MHz": 3.7}, "N7": {"Vzz_1e21_V_per_m2": -10.5, "asymmetry": 0.49, "Vzz_axis": "at 59° to its shortest bond (to C)", "isotope": "14N", "quadrupole_coupling_size_MHz": 5.2, "highest_NQR_line_MHz": 4.54}, "N8": {"Vzz_1e21_V_per_m2": -11.4, "asymmetry": 0.98, "isotope": "14N", "quadrupole_coupling_size_MHz": 5.61, "highest_NQR_line_MHz": 5.59}, "N9": {"Vzz_1e21_V_per_m2": -10.3, "asymmetry": 0.38, "Vzz_axis": "at 57° to its shortest bond (to C)", "isotope": "14N", "quadrupole_coupling_size_MHz": 5.11, "highest_NQR_line_MHz": 4.33}, "N10": {"Vzz_1e21_V_per_m2": -10.4, "asymmetry": 0.45, "Vzz_axis": "at 57° to its shortest bond (to C)", "isotope": "14N", "quadrupole_coupling_size_MHz": 5.16, "highest_NQR_line_MHz": 4.45}}}, "structure": {"cell": {"a": 6.88, "b": 11.21, "c": 11.796, "alpha": 118.04, "beta": 90.65, "gamma": 107.11}, "sites": [["C", "2i", 0.0661, 0.052, 0.3409], ["C", "2i", 0.1414, 0.2055, 0.5827], ["C", "2i", 0.1923, 0.302, 0.0681], ["C", "2i", 0.197, 0.1106, 0.4586], ["C", "2i", 0.2537, 0.0999, 0.0291], ["C", "2i", 0.2677, 0.292, 0.955], ["C", "2i", 0.2609, 0.3976, 0.9176], ["C", "2i", 0.2525, 0.5136, 0.8121], ["C", "2i", 0.2726, 0.9246, 0.2369], ["C", "2i", 0.2556, 0.559, 0.7147], ["C", "2i", 0.2463, 0.696, 0.7539], ["C", "2i", 0.2712, 0.5217, 0.5091], ["C", "2i", 0.2652, 0.6583, 0.5485], ["C", "2i", 0.3316, 0.0917, 0.9185], ["C", "2i", 0.4114, 0.9917, 0.3536], ["H", "2i", 0.069, 0.9178, 0.6629], ["H", "2i", 0.1351, 0.3882, 0.1276], ["H", "2i", 0.1915, 0.6978, 0.3057], ["H", "2i", 0.2431, 0.0189, 0.0568], ["H", "2i", 0.2339, 0.7647, 0.8538], ["H", "2i", 0.2789, 0.451, 0.4086], ["H", "2i", 0.2556, 0.6084, 0.1714], ["H", "2i", 0.2709, 0.6982, 0.4808], ["H", "2i", 0.298, 0.842, 0.1475], ["H", "2i", 0.3842, 0.0034, 0.8568], ["H", "2i", 0.4498, 0.2821, 0.6815], ["H", "2i", 0.4476, 0.032, 0.6431], ["O", "2i", 0.0325, 0.7864, 0.4115], ["O", "2i", 0.283, 0.6437, 0.2659], ["N", "2i", 0.105, 0.9585, 0.2294], ["N", "2i", 0.187, 0.2069, 0.1059], ["N", "2i", 0.2367, 0.5209, 0.998], ["N", "2i", 0.2302, 0.5924, 0.933], ["N", "2i", 0.2686, 0.4718, 0.5918], ["N", "2i", 0.2735, 0.3891, 0.7983], ["N", "2i", 0.2529, 0.7458, 0.6714], ["N", "2i", 0.2977, 0.2789, 0.6868], ["N", "2i", 0.3424, 0.1884, 0.8815], ["N", "2i", 0.3734, 0.085, 0.4647]], "relaxed_in": "r²SCAN+rVV10", "starting_structure": "a measured one from the Crystallography Open Database"}, "ground_state": {"method": "r²SCAN+rVV10", "program": "dft", "energy_above_hull_meV_per_atom": 284, "magnetic_order": "none"}, "notes_on_the_results": {"notes": ["By Löwdin's projections, N1's p orbital along the axis of Vzz holds 1.63 electrons, and the two across it 1.12 each on average; N5's p orbital along the axis of Vzz holds 1.63 electrons, and the two across it 1.12 each on average; N8's p orbital along the axis of Vzz holds 1.65 electrons, and the two across it 1.16 each on average. These counts move charge from anions to cations, so they compare only between sites with like neighbours, and to about 0.03 electron. In our tests such counts followed large changes of a gradient, but not always those of about 10%.", "Where the asymmetry is near 1, Vzz's sign and axis say little.", "The remaining notes are on the crystal's structure and ground state.", "Its volume ends 8% smaller than in the measured structure from which it began. The calculation leaves out thermal and zero-point expansion."]}, "run_times": {"this_property": ["r²SCAN+rVV10 single point with electric field gradients (78 atoms, 64 k-points): 70 s on 16 vCPUs (Intel Xeon).", "r²SCAN+rVV10 single point (78 atoms, 64 k-points): 2.0 min on 16 vCPUs (Intel Xeon).", "Together these used 51 vCPU-minutes."]}}